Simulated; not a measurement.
{"formula": "BaCu2Se2", "space_group": "Pnma", "property": "point defect", "of": {"defect": "Br on Se's site", "site": ["Se", "4c", 0.341, 0.25, 0.4608]}, "method": {"name": "HSE06 supercell at one k-point, with the atoms held where r²SCAN left them after a search in PBEsol, and corrected for its size", "program": "VASP 6.6.1, with our DFT code for the band gap and the permittivities, and pydefect 0.10.1 for the correction"}, "notes": ["Charges from +1 to −1 were calculated, in a supercell of 60 atoms whose images lie 9.6 Å apart. There, at one mean-value k-point, away from Γ, VASP relaxed eleven defect structures with PBEsol, and then, with r²SCAN, the best at each charge that the defect held. A relaxation stops, often at its first step in the second functional, once it is predicted to gain under 4 meV more in the first or 8 meV in the second, and that gain is counted. One that runs out of steps may have up to 50 meV left. The size correction (after Kumagai and Oba) uses a static permittivity of 15.8 to 17.5 by axis. Of two sites it is on the one that is lowest at a charge of +1, by 0.11 eV in PBEsol. Its other charges were started only there, and on another site its levels may differ.", "Only the nearest neighbours are listed, so longer bonds may be left out.", "A shallow level's depth isn't the hybrid's own, since the model takes its mass and permittivity from the study in r²SCAN.", "The remaining notes are on the crystal's structure and ground state.", "r²SCAN puts Cu's and Ag's filled d levels too high, so such a compound's gap is typically 0.6 to 1.1 eV too narrow, and can close."], "caution": "Some of these results are doubtful; see the notes after them.", "values": {"host_band_gap_eV": 1.69, "stable_charges": [1, 0], "further_charges_may_be_stable": true, "transition_levels": [{"charges": "+1/0", "above_valence_band_eV": 1.68, "below_conduction_band_eV": 0.01, "kind": "shallow donor"}]}, "structure": {"cell": {"a": 9.576, "b": 4.198, "c": 10.783}, "sites": [["Ba", "4c", 0.2414, 0.25, 0.1772], ["Cu", "4c", 0.0555, 0.25, 0.8885], ["Cu", "4c", 0.0783, 0.25, 0.4572], ["Se", "4c", 0.341, 0.25, 0.4608], ["Se", "4c", 0.4788, 0.25, 0.8309]], "relaxed_in": "r²SCAN", "starting_structure": "a measured one from the Crystallography Open Database"}, "ground_state": {"method": "r²SCAN", "program": "our DFT code", "energy_above_hull_meV_per_atom": 1, "magnetic_order": "none"}, "notes_on_the_results": {"notes": ["VASP then ran HSE06 on two of the defect's structures and on the perfect cell, with the atoms held. Those are the states that were stable in r²SCAN or might become so, and the hybrid hasn't tested any other charge. The valence-band top is the perfect cell's highest level, moved by r²SCAN's step from its k-point to the true top, and the gap of 1.7 eV is HSE06's by our DFT code.", "As the Fermi level rises through the gap, the defect's charge goes from +1 to 0. (+1/0) is shallow: no deeper state of its electron was found, and a hydrogen-like model with a calculated band mass of 0.25 free-electron masses binds it by roughly 0.012 eV. No negative state was found to be stable in the gap.", "Counting from the valence-band top, the study from r²SCAN's energies, in the same gap, has (+1/0) shallow, about 0.012 eV from the conduction-band bottom by a hydrogen-like model.", "At a charge of +1, it has 4 Cu at 2.70 to 3.02 Å and 3 Ba at 3.22 to 3.29 Å, where Se had 4 Cu at 2.45 to 2.62 Å and 3 Ba at 3.20 to 3.24 Å.", "In HSE06 some of the charge is in a band at a charge of 0, so that state is left out.", "At a charge of −1 the extra electrons spread widely from each of the search's usual starting structures that settled in PBEsol, whose conduction band lies too low. So four distorted starting structures were relaxed again at a k-point where that band lies 0.55 eV higher. None gave a settled structure with those electrons localised in the gap. A DX centre isn't ruled out.", "These further numbers aren't settled. A state at a charge of 0 isn't counted, since some of the charge is in a band. If it is counted, then by HSE06's own states, at +1 and 0, (+1/0) lies 0.15 eV inside the conduction band. The energy of so spread an electron depends on the cell. At its one k-point, the perfect crystal's lowest empty level lies 0.40 eV above the conduction-band bottom, and the electron gains up to 0.10 eV by exchange with itself.", "The remaining notes are on the crystal's structure and ground state.", "An estimate puts this formula's other structure higher. It rests on a stored DFT result in our DFT code's r²SCAN+D3, shifted by a fit to the scale of our DFT code's r²SCAN. Only the shift depends on a structure that a learned potential relaxed."], "on_the_method": {"known_error": "Twenty donors' levels were 0.13 eV from measured ones on average, but the eight deeper than 0.1 eV were 0.3 off and the worst 1.2."}}, "run_times": {"this_property": ["Our DFT code, r²SCAN single point (20 atoms, 24 k-points): 17 s on 4 vCPUs (AMD EPYC).", "Our DFT code, HSE06 single point (20 atoms, 63 k-points): 2.5 min on 32 vCPUs (AMD EPYC).", "Our DFT code, r²SCAN single point with band energies (20 atoms, 63 k-points, bands at 4 k-points): 33 s on 4 vCPUs (AMD EPYC).", "Our DFT code, r²SCAN DFPT Γ-point phonons, permittivity and Born charges with their ground state (20 atoms, 60 k-points, 220-point k-mesh for the density and further k-points of its own for the field's response): 11 min on 16 vCPUs (AMD EPYC).", "pydefect, finite-size charge corrections, 11 runs: 2 to 3 s each on 4 vCPUs, summing to 26 s.", "Its runs, timed or not, include those on the perfect crystal, and the semilocal search for the defect's structures."]}}